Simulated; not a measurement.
{"formula": "La2CoZnN", "space_group": "P4/mmm", "property": "Bader charges", "method": {"name": "r²SCAN, with Bader's analysis of the density", "program": "our DFT code", "known_error": "In our tests on over 100 crystals, our DFT code's and VASP's mean charges of an element differed by 0.01 e in the median, and by about 0.3 e at most, in perchlorates, where our DFT code's match a calculation with all the electrons."}, "notes": ["A Bader charge is not an oxidation state: in a salt it's usually smaller, and in an alloy it also counts how the atoms share the space.", "Our own script averages the atoms' charges, and gives any maximum of the density on a bond between two like atoms of a non-metal or metalloid to those atoms.", "Electrons between the atoms, as in an electride, count as an atom's unless the density has a maximum there.", "The remaining notes are on the crystal's structure and ground state.", "r²SCAN can give a metal moments that are too large, or that the real one lacks, and can choose the wrong order.", "r²SCAN puts the magnetic metals Cr, Fe and Co too low in energy beside many of their compounds, so this crystal's energy above the hull may be too high."], "structure": {"cell": {"a": 5.272, "c": 3.672}, "sites": [["La", "2e", 0, 0.5, 0.5], ["Co", "1a", 0, 0, 0], ["Zn", "1c", 0.5, 0.5, 0], ["N", "1b", 0, 0, 0.5]], "relaxed_in": "r²SCAN", "starting_structure": "a calculated one from the Alexandria database"}, "values": {"mean_charges_e": {"La": 1.35, "Co": -0.02, "Zn": -1.09, "N": -1.6}, "mean_basin_volumes_Å3": {"La": 22.9, "Co": 17.5, "Zn": 26.2, "N": 12.5}}, "ground_state": {"method": "r²SCAN", "program": "our DFT code", "energy_above_hull_meV_per_atom": 111, "magnetic_order": "ferromagnetic"}, "run_times": {"this_property": ["Our DFT code, r²SCAN single point with Bader charges (5 atoms, 896 k-points, spin-polarised): 50 s on 4 vCPUs (AMD EPYC)."]}}